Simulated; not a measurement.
{"formula": "KGdP2O7·2H2O", "space_group": "P2_1/c", "property": "magnetic ground state among collinear orders", "method": {"name": "r²SCAN", "program": "dft", "known_error": "On compounds whose moments are Gd's in our tests, it told rightly whether a magnet has a net moment or is an antiferromagnet in 74 of 88, and gave a net moment to 14 of the 68 antiferromagnets. Its competing phases and elements may have used any of our builds. Put on one zero, their energies agreed within 0.13 meV per atom in nine of ten, but about one magnetic run in fifty ended in another state."}, "notes": ["The moments are spins alone, and a site's is that within a sphere whose radius is about 0.4 of its atom's shortest bond.", "This is the lowest state found from 13 collinear starts.", "The gap in r²SCAN is typically 20 to 30% too narrow, by our tests."], "caution": "Some of these results are doubtful; see the notes after them.", "structure": {"cell": {"a": 7.76, "b": 10.51, "c": 10.229, "beta": 93.01}, "sites": [["K", "4e", 0.2514, 0.2213, 0.1512], ["Gd", "4e", 0.2518, 0.6187, 0.3316], ["H", "4e", 0.1566, 0.6052, 0.0423], ["H", "4e", 0.291, 0.0076, 0.5441], ["H", "4e", 0.4219, 0.0776, 0.368], ["H", "4e", 0.4629, 0.192, 0.4577], ["P", "4e", 0.0316, 0.654, 0.6236], ["P", "4e", 0.3921, 0.6045, 0.6668], ["O", "4e", 0.0414, 0.7357, 0.2187], ["O", "4e", 0.0609, 0.6958, 0.4842], ["O", "4e", 0.1306, 0.0758, 0.8652], ["O", "4e", 0.1912, 0.5587, 0.666], ["O", "4e", 0.2259, 0.5497, 0.0991], ["O", "4e", 0.3772, 0.1252, 0.441], ["O", "4e", 0.4147, 0.7123, 0.765], ["O", "4e", 0.4253, 0.6461, 0.528], ["O", "4e", 0.4894, 0.014, 0.2122]], "relaxed_in": "r²SCAN", "starting_structure": "a calculated one from the Materials Project"}, "values": {"magnetic_order": "ferromagnetic", "kind_of_order_is_decided_in_this_method": false, "net_moment_μB_per_formula_unit": 7.0, "magnetisation_T": 0.39, "site_moments_μB": {"Gd": 6.87}}, "ground_state": {"method": "r²SCAN", "program": "dft", "energy_above_hull_meV_per_atom": 21}, "notes_on_the_results": {"notes": ["The lowest orders that were compared lie within 1 meV per magnetic atom of each other, so in this method the crystal would order only below about 10 K, if at all, unless other pairs of spins couple more strongly.", "Learned potentials relaxed some other structures of this formula and put them higher, and DFT didn't calculate them, so one may still be lower.", "The magnetic order is undecided, since the lowest states are too close to rank with confidence. One of them has opposed spins and no net moment, and the values are for another."]}}